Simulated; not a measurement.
{"formula": "KMoO(P2O7)", "space_group": "P2_1/c", "property": "Bader charges", "method": {"name": "r²SCAN+U (U = 2.7 eV on Mo), with Bader's analysis of the density", "program": "our DFT code", "known_error": "In our tests on over 100 crystals, our DFT code's and VASP's mean charges of an element differed by 0.01 e in the median, and by about 0.3 e at most, in perchlorates, where our DFT code's match a calculation with all the electrons."}, "notes": ["Sites are numbered by element in the order of the structure's list, and are given only where an element's atoms differ by 0.05 e or more.", "A Bader charge is not an oxidation state: in a salt it's usually smaller, and in an alloy it also counts how the atoms share the space.", "Our own script averages the atoms' charges, and gives any maximum of the density on a bond between two like atoms of a non-metal or metalloid to those atoms.", "The remaining notes are on the crystal's structure and ground state.", "The gap in r²SCAN+U may be too narrow, but a U on Mo or W can also open a gap in a crystal that is really a metal.", "r²SCAN+U can choose the wrong magnetic order, or give one to a crystal that really has none.", "A U can give moments to a compound with one d electron that really has none, as it does the metal SrVO₃, and VO₂, whose ions really pair."], "structure": {"cell": {"a": 5.087, "b": 11.756, "c": 12.546, "beta": 112.85}, "sites": [["K", "4e", 0.1743, 0.1325, 0.449], ["Mo", "4e", 0.4064, 0.1191, 0.1669], ["P", "4e", 0.1118, 0.0638, 0.865], ["P", "4e", 0.1168, 0.6936, 0.8516], ["O", "4e", 0.0418, 0.2116, 0.1147], ["O", "4e", 0.0693, 0.1749, 0.7854], ["O", "4e", 0.1451, 0.5868, 0.9179], ["O", "4e", 0.1864, 0.5289, 0.6457], ["O", "4e", 0.2417, 0.5283, 0.3155], ["O", "4e", 0.2989, 0.1052, 0.9833], ["O", "4e", 0.407, 0.7369, 0.8571], ["O", "4e", 0.4904, 0.133, 0.3094]], "relaxed_in": "r²SCAN+U (U = 2.7 eV on Mo)", "starting_structure": "a measured one from the Crystallography Open Database"}, "values": {"mean_charges_e": {"K": 0.91, "Mo": 2.73, "P": 3.89, "O": -1.43}, "charges_of_unlike_sites_e": {"O1": -1.48, "O2": -1.6, "O3": -1.55, "O4": -1.47, "O5": -1.48, "O6": -1.52, "O7": -1.47, "O8": -0.83}, "mean_basin_volumes_Å3": {"K": 20.3, "Mo": 9.7, "P": 2.9, "O": 16.5}}, "ground_state": {"method": "r²SCAN+U", "program": "our DFT code", "energy_above_hull_meV_per_atom": 0, "magnetic_order": "antiferromagnetic"}, "notes_on_the_results": {"notes": ["The basins leave out 3% of the cell, where the density is under 0.001 electrons per bohr³."]}, "run_times": {"this_property": ["Our DFT code, r²SCAN+U single point with Bader charges (96 atoms, 36 k-points, spin-polarised): 7.5 min on 16 vCPUs (AMD EPYC)."]}}